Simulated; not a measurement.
{"formula": "Li2MgMn3O8", "space_group": "P4_332", "property": "a calculation that gave no result", "of": {"calculation": "magnetocrystalline anisotropy", "settings": {"functional": "r2SCAN", "self-consistent": false}}, "method": {"name": "magnetocrystalline anisotropy, for the crystal as relaxed in r²SCAN+U (U = 1.7 eV on Mn)", "program": "dft"}, "notes": ["The remaining notes are on the crystal's structure and ground state.", "In our tests on oxides, the gap in r²SCAN with a U missed measured ones by 0.5 eV on average, and was about as often too wide as too narrow.", "r²SCAN+U can choose the wrong magnetic order, or give one to a crystal that really has none."], "structure": {"cell": {"a": 8.181}, "sites": [["Li", "8c", 0.5032, 0.5032, 0.5032], ["Mg", "4a", 0.125, 0.125, 0.125], ["Mn", "12d", 0.125, 0.6198, 0.6302], ["O", "8c", 0.366, 0.366, 0.366], ["O", "24e", 0.0988, 0.8741, 0.1073]], "relaxed_in": "r²SCAN+U (U = 1.7 eV on Mn)", "starting_structure": "a calculated one from the Materials Project"}, "ground_state": {"method": "r²SCAN+U", "program": "dft", "energy_above_hull_meV_per_atom": 0, "magnetic_order": "ferromagnetic"}, "notes_on_the_results": {"notes": ["No orbital moments are given, since the spins' response to spin–orbit coupling comes out unstable. By its cubic symmetry the crystal has no anisotropy of second order. An unstable response may be the method's fault, or the calculated collinear order may be no minimum."]}, "run_times": {"this_calculation": ["r²SCAN single point with force-theorem magnetic anisotropy, stopped by an error, 3 runs (56 atoms, 3×3×3 k-mesh, spin-polarised): 2.1 to 3.0 min each on 16 vCPUs (Intel Xeon), summing to 7.4 min."]}}